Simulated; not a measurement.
{"formula": "Cu2WO4", "space_group": "P-1", "property": "effective masses", "method": {"name": "r²SCAN without spin–orbit coupling or phonons, as the bare bands' conductivity masses, averaged over each edge's carriers at 300 K", "program": "The DFT code and BoltzTraP2 26.3.1"}, "notes": ["A carrier's mass is the harmonic mean over directions.", "The distance to the next band is the least at one k-point, among the states within 0.1 eV of the edge.", "Spin–orbit coupling on its heavy atoms can change the masses markedly.", "Coordinates of k are in the reciprocal axes of the conventional cell.", "The remaining notes are on the crystal's structure and ground state.", "r²SCAN binds monovalent Cu in oxides too weakly against divalent Cu and the metal, by about 0.1 eV for each Cu atom in our test against measurement. So it makes Cu₂O unstable against CuO and Cu, though the real one is stable.", "r²SCAN puts Cu's and Ag's filled d levels too high, so such a compound's gap is typically 0.8 to 1.5 eV too narrow, and can close."], "caution": "Some of these results are doubtful; see the notes after them.", "structure": {"cell": {"a": 5.861, "b": 7.891, "c": 8.141, "alpha": 110.18, "beta": 95.09, "gamma": 92.99}, "sites": [["Cu", "1a", 0, 0, 0], ["Cu", "1b", 0, 0, 0.5], ["Cu", "2i", 0.1282, 0.3616, 0.048], ["Cu", "2i", 0.1429, 0.2423, 0.3368], ["Cu", "2i", 0.2192, 0.7041, 0.4012], ["W", "2i", 0.3476, 0.638, 0.7748], ["W", "2i", 0.4913, 0.072, 0.82], ["O", "2i", 0.1342, 0.6644, 0.6026], ["O", "2i", 0.139, 0.5417, 0.8756], ["O", "2i", 0.2494, 0.0651, 0.6695], ["O", "2i", 0.28, 0.8216, 0.2472], ["O", "2i", 0.2921, 0.9226, 0.9488], ["O", "2i", 0.4196, 0.287, 0.0085], ["O", "2i", 0.4341, 0.1735, 0.2867], ["O", "2i", 0.4891, 0.4537, 0.6582]], "relaxed_in": "r²SCAN", "starting_structure": "a calculated one from the Open Quantum Materials Database"}, "values": {"electron_mass_mₑ": 4.4, "electron_masses_by_direction_mₑ": {"at 9° from a": 2.8, "at 9° from c": 4.4, "at 8° from the normal to the ac plane": 10}, "electron_density_of_states_mass_mₑ": 5.9, "effective_density_of_conduction_states_at_300_K_per_cm3": 3.6e+20, "conduction_bottom_at": "near k = (0.06, 0.5, −0.04)", "distance_to_the_next_conduction_band_eV": 0.0, "hole_mass_mₑ": 9.4, "hole_masses_by_direction_mₑ": {"at 13° from [1−10]": 5.5, "at 20° from the normal to the ab plane": 11, "at 28° from [110]": 24}, "hole_density_of_states_mass_mₑ": 8.7, "effective_density_of_valence_states_at_300_K_per_cm3": 6.5e+20, "valence_top_at": "near k = (0.06, 0.5, −0.04)", "distance_to_the_next_valence_band_eV": 0.06}, "ground_state": {"method": "r²SCAN", "program": "dft", "energy_above_hull_meV_per_atom": 54, "magnetic_order": "none"}, "notes_on_the_results": {"notes": ["The gap of these bands, 1.30 eV, is well under HSE06's with spin–orbit coupling, 2.29, so their edges may be other states than the real ones, or have other shapes.", "The remaining notes are on the crystal's structure and ground state.", "The crystal's relaxation began in space group P1 with 28 atoms in the primitive cell, and ended within 0.03 Å of the higher symmetry of space group P-1.", "Learned potentials relaxed some other structures of this formula and put them higher, and DFT didn't calculate them, so one may still be lower."], "on_the_method": {"known_error": "We have no test on bands as narrow as its electrons' and holes', whose masses depend strongly on the functional, and whose real carriers often hop as small polarons."}}, "run_times": {"this_property": ["r²SCAN single point with band energies, 6 runs (28 atoms, 36 k-points): from 10 s (bands at 1 k-point) to 49 s (bands at 320 k-points) on 16 vCPUs (AMD EPYC), summing to 3.5 min.", "BoltzTraP2, band interpolation and Boltzmann transport (28 atoms, 8 bands, 617 irreducible k-points): 8 s on 4 vCPUs (AMD EPYC).", "Together these used 56 vCPU-minutes."]}}